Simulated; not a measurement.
{"formula": "CaNiRh2Ga4", "space_group": "R-3m", "property": "optical response and colour of a metal", "method": {"name": "r²SCAN", "program": "dft", "known_error": "In our tests on 21 metals, its reflectance near 633 nm missed the measured one by 4 percentage points in the median, but by 19 to 28 in copper, TiN and AuAl₂, and in an earlier test by 38 in VN."}, "notes": ["The spectrum is that of independent particles, without local fields or spin–orbit coupling. The free electrons' damping isn't calculated, but taken as 0.1 eV. The transitions between bands are smeared by 0.1 eV, and their lifetimes, which would smooth peaks and dips, are left out.", "A reflectance is a flat surface's at normal incidence, and the colour is that of its mirror reflection in daylight. They and ε are means over polarisations. The film is free-standing and has that mean ε, and the sunlight is AM1.5G. The sphere is far smaller than the wavelength, and a value for a range is a mean over photon energy.", "The lowest plasmon is taken as the first energy at which ε₁ rises through zero with an ε₂ under 2, or under 5 if that zero is sharp. The strongest peak of energy loss can lie far higher. Over 8 eV ε₁ often grazes zero, so the plasmon can be many eV wide, and another zero could have counted. Its energy hasn't been tested against measurement."], "values": {"unscreened_plasma_energy_of_free_electrons_eV": 4.46, "least_unscreened_plasma_energy_over_polarisations_eV": 2.06, "polarisation_of_plasmon_and_onset": "across c", "lowest_plasmon_eV": 14.58, "interband_onset_eV": null, "reflectance_percent": {"450 nm": 44, "550 nm": 52, "633 nm": 63, "650 nm": 63}, "permittivity_at_633_nm": {"ε1": -7.7, "ε2": 15}, "interband_ε2": {"0.5 eV": 49, "0.75 eV": 32, "1 eV": 31, "1.25 eV": 24, "1.5 eV": 20, "2 eV": 14, "3 eV": 8.5, "5 eV": 6.4}, "plasmonic_quality_−ε1/ε2_at_633_nm": 0.5, "colour_CIELAB": {"L*": 78, "a*": 5, "b*": 10, "C*": 11}, "sunlight_absorbed_by_an_opaque_piece_percent": 41, "daylight_through_a_10_nm_film_percent": 36, "width_of_hyperbolic_range_eV": 0.0, "absorption_of_a_small_sphere_in_water_um2_per_um3": {"400 to 700 nm": 24, "700 to 1350 nm": 5.2}, "mean_interband_ε2_from_800_to_2500_nm": 29}, "structure": {"cell": {"a": 4.15, "c": 26.614}, "sites": [["Ca", "3a", 0, 0, 0], ["Ni", "3b", 0, 0, 0.5], ["Rh", "6c", 0, 0, 0.2299], ["Ga", "6c", 0, 0, 0.1343], ["Ga", "6c", 0, 0, 0.4053]], "relaxed_in": "r²SCAN", "starting_structure": "a calculated one from the Alexandria database"}, "ground_state": {"method": "r²SCAN", "program": "dft", "energy_above_hull_meV_per_atom": 69, "magnetic_order": "none"}, "notes_on_the_results": {"notes": ["The free electrons' plasma energy is 4.46 eV (5.3 across c and 2.1 along c). The plasmon is given for light polarised across c, where the crystal conducts best. That polarisation's ε₁ first rises through zero at 3.96 eV, but with an ε₂ of 6.0 that is too damped to count as a plasmon. The lowest zero that is sharp, or has little loss, is the plasmon at 14.58 eV.", "Up to 8 eV, the mean ε₂ of the transitions between bands has a local peak of 9.9 at 7.1 eV. For light polarised across c, the ε₂ of the transitions between bands is already over 1 at 0.3 eV, the lowest energy that is looked at, so no onset is given. A clear window, in which it stays under 1 just above the plasmon, is looked for only where the plasmon lies under 5 eV.", "At 633 nm, depending on the polarisation, it reflects 65% across c and 59% along c, a contrast of 5 points by the unrounded values.", "The absorption of a small sphere of it in water has no strong, clear peak between 0.5 and 5 eV, but rises to 60 μm² per μm³ by 5 eV. The sphere's plasmon needs ε₁ near −3.5 and a small ε₂.", "From 2.65 eV to 3.96 eV, ε₁ is negative for one polarisation and positive for another, and that is the widest of several such stretches. But to count as hyperbolic it has to be larger in size than ε₂ in both, and no such range is 0.05 eV wide. Within that stretch it comes nearest at 3.68 eV, where ε is −2.0 + 7.0i across c and 2.3 + 5.9i along c."]}, "run_times": {"this_property": ["r²SCAN single point with independent-particle optics (8 atoms, 512 k-points, 118 bands, k·p interpolation between the k-points): 77 s on 4 vCPUs (AMD EPYC)."]}}